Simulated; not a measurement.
{"formula": "AgMnPdO4", "space_group": "Imma", "property": "magnetic ground state among collinear orders", "method": {"name": "r²SCAN+U (U = 1.7 eV on Mn)", "program": "dft", "known_error": "On oxides and halides with a U in our tests, it told rightly whether a magnet has a net moment or is an antiferromagnet in 158 of 184, missed measured ordered moments by 0.3 μB on average, and gave an order to 10 of 11 that really have none. Its competing phases and elements may have used one too. Put on one zero, their energies agreed within 0.13 meV per atom in nine of ten, but about one magnetic run in fifty ended in another state."}, "notes": ["The moments are spins alone, and a site's is that within a sphere whose radius is about 0.4 of its atom's shortest bond.", "A label such as O2 counts that element's sites, in the structure's order.", "In our tests on oxides, the gap in r²SCAN with a U missed measured ones by 0.5 eV on average, and was about as often too wide as too narrow."], "caution": "Some of these results are doubtful; see the notes after them.", "values": {"magnetic_order": "antiferromagnetic", "kind_of_order_is_decided_in_this_method": true, "net_moment_μB_per_formula_unit": 0.0, "site_moments_μB": {"Mn": [3.44, -3.44], "O2": [0.04, -0.04]}, "list_of_orders": [{"order": "the ground state's order (spins opposed in all of the Mn–Mn pairs at 2.96 Å, all at 5.57 Å and none at 6.25 Å)", "energy_meV_per_magnetic_atom": -29}, {"order": "spins opposed in all of the Mn–Mn pairs at 2.96 Å, half at 5.57 Å and all at 6.25 Å", "energy_meV_per_magnetic_atom": -27}, {"order": "spins opposed in all of the Mn–Mn pairs at 2.96 Å, none at 5.57 Å and none at 6.25 Å", "energy_meV_per_magnetic_atom": -24}, {"order": "spins opposed in half of the Mn–Mn pairs at 2.96 Å, half at 5.57 Å and all at 6.25 Å", "energy_meV_per_magnetic_atom": -13.9}, {"order": "parallel spins", "energy_meV_per_magnetic_atom": 0}]}, "structure": {"cell": {"a": 5.892, "b": 6.247, "c": 9.224}, "sites": [["Ag", "4e", 0, 0.25, 0.6482], ["Mn", "4c", 0.25, 0.25, 0.25], ["Pd", "4a", 0, 0, 0], ["O", "8h", 0, 0.0461, 0.219], ["O", "8i", 0.2189, 0.25, 0.0096]], "relaxed_in": "r²SCAN+U (U = 1.7 eV on Mn)", "starting_structure": "a calculated one from the Alexandria database"}, "ground_state": {"method": "r²SCAN+U", "program": "dft", "energy_above_hull_meV_per_atom": 63}, "notes_on_the_results": {"notes": ["By their coarse meshes of k-points, the list's energies can be several meV off.", "Spins are opposed in all of the Mn–Mn pairs at 2.95 Å. The spins form alternating (101) layers, 2.5 Å apart.", "This is the lowest state found from nine collinear starts. The list's distances and energies, per Mn, are from rougher runs with fewer k-points, on the structure relaxed from parallel spins. With the two compared states relaxed and with the full k-points, this state lies 29 meV per Mn below parallel spins. The list leaves out further states, from −13.2 up.", "The electrons with a U may settle in several states, and this is the lowest that a search found in this cell."]}}